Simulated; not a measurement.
{"fragment": "Al(CH3)F2", "formula": "AlCH3F2", "face": "Mo(110)", "about": "Part of a network of reactions for the thermal atomic layer deposition of Mo on itself. The slab was cut from the crystal at rev-vdW-DF2's lattice (a = 3.149 Å), and is 6.7 Å thick, with its lowest 50% of atoms held. In rev-vdW-DF2's tests of this slab with Cl, CO and an adatom, a finer k-mesh than the energies' moved an energy of adsorption by up to 0.03 eV (1.5%), a wider cell (where the site was the same) by 0.02 eV (0.8%), and more held layers by 0.02 eV (0.9%), where the percentages are of those energies' mean size. ", "method": "Plane-wave PAW DFT. rev-vdW-DF2 made the structures and vibrations, from starts that learned potentials proposed, and r²SCAN+rVV10, optB88-vdW and RPBE are single points on those structures. optB88-vdW is close kin to rev-vdW-DF2, so their agreement shows little, and RPBE has no dispersion, so it binds large fragments too weakly. A star marks what is adsorbed. Each fragment is alone in its cell on a clean face, where a film that grows is crowded and rough. Energies are electronic, with no zero-point energy unless they say so. The slab is Mo64, with its lowest 32 atoms held, in a cell of 1.12 nm² by 25 Å, with a dipole correction. Its k-mesh is 2×2 shifted for structures and 3×3 for energies, which are extrapolated from a Gaussian smearing of 0.2 eV. Each energy had a search for lower electronic states. rev-vdW-DF2's also tested for a magnet, and the other methods have spin only where it found one. Free molecules and solids were relaxed in rev-vdW-DF2 too, in cells and meshes of their own, and each method has one cutoff for them and the slab. Atoms count as bonded within 1.22 times the sum of their covalent radii plus 0.1 Å, and hollows of different stacking aren't told apart. Wavenumbers are with the slab held still, so by the reduced mass the stretch of a bond to one of its atoms is too low, by up to about half where that atom is much the lighter.", "search": "The learned potential PET-MAD relaxed 112 starts, which were made by docking it at random sites. It then tried 64 changes to the lowest. Another learned potential relaxed 144 more starts. DFT relaxed 5 of the proposed structures.", "known_errors": ["Against 9 binding energies of H, O and small molecules on Ru, Rh and Ir, derived from measurements, the mean absolute error was 0.33 eV (29% of the mean size) in rev-vdW-DF2, 0.49 (43%) in r²SCAN+rVV10, 0.33 (29%) in optB88-vdW and 0.29 (25%) in RPBE. In rev-vdW-DF2, all of them were too strong. RPBE's error is mostly that of NH₃ and two alkanes, which it binds too weakly or not at all. In rev-vdW-DF2, 7 differences between them of over 0.2 eV (0.61 on average) were 25% off, and 100% had the right sign. So rev-vdW-DF2 missed our pass mark (0.2 eV and 25%, with differences under 50% off and 85% right in sign). Trends between faces are barely tested. No measured case had a halogen, a precursor or a large ligand, or was on Mo or a compound.", "In all 26 whole reactions that were checked against tabulated enthalpies (of metal halides, carbonyls and RuO₄), all four methods put the way from the gaseous precursor to the film too far uphill, by a mean 1.6 to 1.9 eV a molecule (47% to 57% of the mean size). Their spread doesn't show this error, and how it's shared among the steps is unknown.", "A random 75 early fragments were searched again, about three times as hard and from another seed. In rev-vdW-DF2 that found a state over 0.1 eV lower (3% of a mean formation energy) in 6 of them, by at most 0.8 eV. The larger ones among them had had about 50 to 65 starts on PET-MAD, where later ones have 112."], "first_starts_that_became_something_else_on_PET-MAD": {"AlF2* + CH3*": 11, "Al(CH3)F* + F*": 1}, "adsorption_energy_eV": {"reaction": "Al(CH3)F2(g) → Al(CH3)F2*", "rev-vdW-DF2": -1.8, "r²SCAN+rVV10": -2.15, "optB88-vdW": -1.85, "RPBE": -1.07, "range": "1.08 eV, 63% of their mean size (0.35 eV without RPBE)", "signs": "agree"}, "formation_energy_eV": {"reaction": "Al(solid) + CH4(g) + 2 HF(g) → Al(CH3)F2* + 1.5 H2(g)", "rev-vdW-DF2": -3.86, "r²SCAN+rVV10": -4.17, "optB88-vdW": -4.2, "RPBE": -2.95, "range": "1.25 eV, 33% of their mean size (0.34 eV without RPBE)", "signs": "agree"}, "desorption": {"about": "Whole, by detailed balance with an ideal gas, assuming that every collision sticks with no barrier, on 15 sites a nm². It may react sooner. The adsorbate's atoms vibrate harmonically on a rigid slab, with imaginary modes and those under 50 cm⁻¹ raised to that, which understates the entropy of what is loosely bound.", "°C": [200, 300, 400], "rev-vdW-DF2_zero_point_change_on_adsorbing_eV": 0.01, "free_energy_of_adsorption_at_10_Pa_eV": {"rev-vdW-DF2": [-0.51, -0.25, 0.0], "r²SCAN+rVV10": [-0.86, -0.6, -0.35], "optB88-vdW": [-0.56, -0.3, -0.05], "RPBE": [0.21, 0.47, 0.73]}, "log10_rate_constant_per_s": {"rev-vdW-DF2": [-1.5, 1.7, 3.9], "r²SCAN+rVV10": [-5.2, -1.4, 1.3], "optB88-vdW": [-2.0, 1.3, 3.5], "RPBE": [6.2, 8.1, 9.3], "range": [11.4, 9.5, 8.0], "range_without_RPBE": [3.7, 3.1, 2.6]}}, "in_rev-vdW-DF2": {"bonded": "Al to 3 Mo; F to 1 Mo (×2)", "bonds_to_the_slab_Å": {"Al1–Mo(s)": [2.8, 2.93, 2.93], "F6–Mo(s)": [2.22], "F7–Mo(s)": [2.22]}, "own_bonds_Å": {"Al1–C2": 1.95, "C2–H3": 1.1, "C2–H4": 1.1, "C2–H5": 1.1, "Al1–F6": 1.79, "Al1–F7": 1.79}, "bader_charge_e": -0.36, "bader_charges_e": {"Al1": 2.04, "C2": -0.71, "H3": 0.01, "H4": 0.01, "H5": 0.01, "F6": -0.86, "F7": -0.86}, "work_function_eV": {"clean": 4.84, "with_it": 4.86}, "d_band_centre_of_the_bonded_atoms_when_clean_eV": -0.21, "largest_move_of_a_slab_atom_Å": 0.11, "wavenumbers_cm-1": "55 64 87 99 100 148 187 204 265 329 496 551 647 660 671 1167 1392 1402 2938 3014 3026", "poses_and_their_eV_above_it_on_the_structures_mesh": [["Al to 3 Mo; F to 1 Mo (×2)", 0.0], ["Al to 3 Mo; C to 1 Mo; F to 1 Mo", 0.16]], "structure_Å": "Al1 0.00 0.00 2.42; C2 -0.84 0.59 4.08; H3 -0.83 1.69 4.15; H4 -0.29 0.18 4.94; H5 -1.88 0.26 4.14; F6 1.72 0.46 2.29; F7 0.13 -1.78 2.29; Mo(s) -0.26 -1.77 0.10; Mo(s) -1.13 0.80 -0.01; Mo(s) 1.58 0.83 0.10"}, "doubts": ["Some of these results are doubtful; see the notes after them."], "notes_on_the_results": {"doubts": ["In DFT 3 of its 5 starts didn't stay whole, and the lowest of those became AlF2* + CH3*, so this minimum may be a high and short-lived one, whose energy is no guide to how strongly the face binds it."]}, "run_times": ["a search for a fragment's poses with the learned potential PET-MAD (71 atoms): 498 s on 16 vCPUs (AMD EPYC).", "relaxations with a learned potential, and not DFT (71 atoms): 16 s on one shared H100.", "rev-vdW-DF2 relaxation of a slab, 6 runs (64 to 71 atoms): 29 to 391 s each on 16 vCPUs (AMD EPYC, Intel Xeon).", "rev-vdW-DF2 single point on a slab, with a search for lower electronic states, 3 runs (64 to 71 atoms): 20 to 1,047 s each on 16 vCPUs (AMD EPYC, Intel Xeon).", "r²SCAN+rVV10 single point on a slab, with a search for lower electronic states, 2 runs (64 to 71 atoms): 166 to 175 s each on 16 vCPUs (AMD EPYC).", "optB88-vdW single point on a slab, with a search for lower electronic states, 2 runs (64 to 71 atoms): 41 to 63 s each on 16 vCPUs (AMD EPYC).", "RPBE single point on a slab, with a search for lower electronic states, 2 runs (64 to 71 atoms): 45 to 49 s each on 16 vCPUs (AMD EPYC).", "rev-vdW-DF2 force constants of an adsorbate by finite differences in the DFT code, 2 runs (71 atoms): 309 to 382 s each on 16 vCPUs (AMD EPYC)."]}